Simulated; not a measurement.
{"formula": "CdSbP", "space_group": "C2", "property": "point defect", "of": {"defect": "interstitial H"}, "method": {"name": "HSE06 supercell at one k-point, with the atoms held where r²SCAN+rVV10 left them after a search in PBEsol, and corrected for its size", "program": "VASP 6.6.1, with our DFT code for the band gap and the permittivities, and pydefect 0.10.1 for the correction", "known_error": "Hydrogen's levels were 0.09 eV from measured ones on average in eight semiconductors."}, "notes": ["Charges from +1 to −1 were calculated, in a supercell of 48 atoms whose images lie 11.5 Å apart. There, at one mean-value k-point, away from Γ, VASP relaxed 13 defect structures with PBEsol, and then, with r²SCAN+rVV10, the best at each charge that the defect held. A relaxation stops, often at its first step in the second functional, once it is predicted to gain under 4 meV more in the first or 8 meV in the second, and that gain is counted. One that runs out of steps may have up to 50 meV left. The size correction (after Kumagai and Oba) uses a static permittivity of 19 to 24 by axis.", "VASP then ran HSE06 on three of the defect's structures and on the perfect cell, with the atoms held. Those are the states that were stable in r²SCAN or might become so, and the hybrid hasn't tested any other charge. The valence-band top is the perfect cell's highest level, moved by r²SCAN's step from its k-point to the true top, and the gap of 0.7 eV is HSE06's by our DFT code. These values leave out spin–orbit coupling, which hardly changes the ground state's gap.", "Only its likeliest places were calculated, so a lower one may have been missed. Only the nearest neighbours are listed, so longer bonds may be left out.", "A shallow level's depth isn't the hybrid's own, since the model takes its mass and permittivity from the study in r²SCAN."], "caution": "Some of these results are doubtful; see the notes after them.", "structure": {"cell": {"a": 4.75, "b": 11.494, "c": 6.212, "beta": 111.72}, "sites": [["Cd", "2a", 0, 0, 0], ["Cd", "2b", 0, 0.3053, 0.5], ["Sb", "4c", 0.0273, 0.6653, 0.7815], ["P", "4c", 0.1934, 0.358, 0.1681]], "relaxed_in": "r²SCAN+rVV10", "starting_structure": "a calculated one from the Alexandria database"}, "values": {"host_band_gap_eV": 0.71, "stable_charges": [1, 0], "transition_levels": [{"charges": "+1/0", "above_valence_band_eV": 0.71, "below_conduction_band_eV": 0.0, "kind": "shallow donor"}]}, "ground_state": {"method": "r²SCAN+rVV10", "program": "our DFT code", "energy_above_hull_meV_per_atom": 64, "magnetic_order": "none"}, "repeats": [{"of": "the study of a defect in HSE06", "report": ["Our DFT code repeated one HSE06 run for each charge that counts, on the structure that was picked from VASP's runs, with its own PAW files. Counting from the valence-band top, it has (+1/0) shallow, under 0.01 eV from the conduction-band bottom by a hydrogen-like model (shallow, under 0.01 eV from the conduction-band bottom by a hydrogen-like model). VASP's values are in brackets. Any hydrogen-like estimate comes from our DFT code's own mass. The gap, the step from the supercell's k-point to the true valence-band top and the permittivity weren't repeated. Our DFT code's orbitals weren't examined, so VASP's runs decide which states count. A shallow level is a hydrogen-like estimate, and the search for a deeper state wasn't repeated.", "VASP finds no acceptor level, and the states that our DFT code repeated give none.", "The repeat doesn't remove any doubt that the notes give."], "run_times": {"this_calculation": ["Our DFT code, HSE06 single point, 3 runs (1 k-point): from 74 s (48 atoms) to 87 s (49 atoms, charged cell) on 16 vCPUs (Intel Xeon), summing to 4.0 min.", "pydefect, finite-size charge corrections, 2 runs: 2 s each on 4 vCPUs (AMD EPYC).", "Our DFT code, r²SCAN+rVV10 single point with band energies (6 atoms, 180 k-points, bands at 26 k-points): 20 s on 4 vCPUs (Intel Xeon).", "Together these used 66 vCPU-minutes."]}}], "notes_on_the_results": {"notes": ["As the Fermi level rises through the gap, the defect's charge goes from +1 to 0. (+1/0) is shallow: no deeper state of its electron was found, and a hydrogen-like model with a calculated band mass of 0.24 free-electron masses binds it by under 0.01 eV. No negative state was found to be stable in the gap (though the crossing (+1/−1) lies only 0.36 eV inside the conduction band).", "Counting from the valence-band top, the study from r²SCAN+rVV10's energies, in the same gap, has (+1/0) shallow, under 0.01 eV from the conduction-band bottom by a hydrogen-like model.", "At a charge of +1, it has 1 P at 1.44 Å, and one Cd atom has moved 0.9 Å away from it.", "In HSE06 some of the charge is in a band at a charge of 0, so that state is left out.", "These further numbers aren't settled. A state at a charge of 0 isn't counted, since some of the charge is in a band. If it is counted, then by HSE06's own states, at +1, 0 and −1, (+1/0) lies 0.67 eV inside the conduction band. The energy of so spread an electron depends on the cell. At its one k-point, the perfect crystal's lowest empty level lies 0.89 eV above the conduction-band bottom, and the electron gains up to 0.10 eV by exchange with itself.", "The remaining notes are on the crystal's structure and ground state.", "In r²SCAN+rVV10, a gap as narrow as this crystal's is often half the real one, or less."]}, "run_times": {"this_property": ["Our DFT code, r²SCAN single point, 2 runs (6 atoms): 9 s (60 k-points) and 45 s (240 k-points) on 4 vCPUs.", "Our DFT code, r²SCAN single point with band energies, 4 runs (6 atoms, 160 k-points): from 8 s (bands at 20 k-points) to 34 s (bands at 244 k-points) on 4 vCPUs (Intel Xeon), summing to 75 s.", "Our DFT code, HSE06 single point with band energies (6 atoms, 108 k-points, bands at 7 k-points): 2.8 min on 16 vCPUs (Intel Xeon).", "Our DFT code, r²SCAN single point with band energies (6 atoms, 180 k-points, bands at 4 k-points): 12 s on 4 vCPUs (Intel Xeon).", "Our DFT code, r²SCAN DFPT Γ-point phonons, permittivity and Born charges with their ground state (6 atoms, 160 k-points, 1,089-point k-mesh for the density and further k-points of its own for the field's response): 6.4 min on 16 vCPUs (Intel Xeon).", "pydefect, finite-size charge corrections, 15 runs: 2 to 4 s each on 4 vCPUs, summing to 36 s.", "Its runs, timed or not, include those on the perfect crystal, and the semilocal search for the defect's structures."]}}